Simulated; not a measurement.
{"step": "CHCHC(O)CHCC* → CCHC(O)CHCC* + H*", "face": "Rh(211)", "about": "Part of a network of reactions for the thermal atomic layer deposition of Rh on itself. The slab was cut from the crystal at rev-vdW-DF2's lattice (a = 3.811 Å), and is 8.4 Å thick, with its lowest 50% of atoms held. It has (111) terraces three atoms wide, between (100) steps. In rev-vdW-DF2's tests of this slab with Cl, CO and an adatom, a finer k-mesh than the energies' moved an energy of adsorption by up to 0.02 eV (1.3%), a wider cell (where the site was the same) by 0.006 eV (0.4%), and more held layers by 0.03 eV (1.7%), where the percentages are of those energies' mean size. The clean slab has no moment in rev-vdW-DF2, but r²SCAN+rVV10 has a magnetic state that is 2 meV an atom lower, which isn't used.", "method": "Plane-wave PAW DFT in our DFT code. rev-vdW-DF2 made the structures and vibrations, from starts that learned potentials proposed, and r²SCAN+rVV10, optB88-vdW and RPBE are single points on those structures. optB88-vdW is close kin to rev-vdW-DF2, so their agreement shows little, and RPBE has no dispersion, so it binds large fragments too weakly. A star marks what is adsorbed. Each fragment is alone in its cell on a clean face, where a film that grows is crowded and rough. Energies are electronic, with no zero-point energy unless they say so. The slab is Rh72, with its lowest 36 atoms held, in a cell of 1.07 nm² by 25 Å, with a dipole correction. Its k-mesh is 2×2 shifted for structures and 3×3 for energies, which are extrapolated from a Gaussian smearing of 0.2 eV. Each energy had a search for lower electronic states. rev-vdW-DF2's also tested for a magnet, and the other methods have spin only where it found one. Wavenumbers are with the slab held still, so by the reduced mass the stretch of a bond to one of its atoms is too low, by up to about half where that atom is much the lighter. Reactants and products are each at their lowest found, and apart, from runs that aren't among those timed here. Atoms count as bonded within 1.22 times the sum of their covalent radii plus 0.1 Å, and hollows of different stacking aren't told apart.", "search": "The learned potential PET-MAD began 18 scans and 40 guesses with the bonds half made, and refined the lowest, which it also tried at 24 other places. Another learned potential climbed from 32 copies of the lowest tops. DFT tried 3 of the lowest paths, and a lower one may exist. Moves between sites and conformers are taken to be faster than the step. One calculator jumped between all these structures, which is the likely cause of any warning on its trajectory's energy.", "known_errors": ["Against 15 barriers of small molecules on Ru, Rh, Ir and NiAl, derived from measurements (three are those of functionals that match molecular beams, one of them RPBE), the mean absolute error was 0.41 eV (46% of the mean size) in rev-vdW-DF2, 0.50 (55%) in r²SCAN+rVV10, 0.35 (39%) in optB88-vdW and 0.16 (18%) in RPBE. On average rev-vdW-DF2 put the 7 from the gas 0.56 eV (77%) too low, the 5 splittings on the surface 0.29 eV (31%) too low and the 3 recombinations 0.28 eV (22%) too high. In rev-vdW-DF2, 29 differences between them of over 0.2 eV (0.87 on average) were 58% off, and 86% had the right sign. So rev-vdW-DF2 missed our pass mark (0.2 eV and 25%, with differences under 50% off and 85% right in sign). RPBE met it. Trends between faces are barely tested. No measured case had a halogen, a precursor or a large ligand, or was on Mo or a silicide.", "A random 162 steps were searched again on PET-MAD alone, about three times as hard and from another seed. In rev-vdW-DF2 its top was over 0.1 eV lower (about 14% of a typical barrier) in 24, and that much higher in 11. Only 10 of the lower ones were converged saddles that lead to the products, and those were at most 0.5 eV lower.", "As a test of the program alone, VASP made r²SCAN+rVV10 single points on the same structures for 1099 steps of smaller fragments without spin. Its barriers differed from our DFT code's by a mean 0.004 eV (0.6% of their mean size), and by at most 0.03."], "outcome": "The top is a saddle that was converged on DFT's forces, with a negative curvature along its mode. DFT relaxations from its two sides gave the structures before and after it. Those could stop at 0.05 eV/Å, so either may be a shelf and no true minimum.", "top_above_the_reactants_eV": {"rev-vdW-DF2": 0.54, "r²SCAN+rVV10": 0.52, "optB88-vdW": 0.66, "RPBE": 0.71, "range": "0.19 eV, 31% of their mean size (0.14 eV without RPBE)"}, "reaction_energy_eV": {"rev-vdW-DF2": -0.26, "r²SCAN+rVV10": -0.2, "optB88-vdW": -0.23, "RPBE": -0.42, "range": "0.22 eV, 79% of their mean size (0.06 eV without RPBE)", "signs": "agree"}, "rates": {"about": "By transition-state theory, at kT/h over the highest in free energy of the top and the two sides, with no tunnelling, diffusion or count of equivalent paths. Where two fragments meet, a constant is per site, and is to be multiplied by both coverages. The adsorbate's atoms vibrate harmonically on a rigid slab, with imaginary modes and those under 50 cm⁻¹ raised to that, which understates the entropy of what is loosely bound.", "°C": [200, 300, 400], "forward": {"rev-vdW-DF2_zero_point_change_to_the_top_eV": -0.14, "rev-vdW-DF2_prefactor_over_the_top_at_300_°C_per_s": "4.9e+12", "log10_rate_constant_per_s": {"rev-vdW-DF2": [8.4, 9.2, 9.8], "r²SCAN+rVV10": [8.6, 9.4, 9.9], "optB88-vdW": [7.1, 8.1, 8.8], "RPBE": [6.5, 7.6, 8.4], "range": [2.1, 1.8, 1.5], "range_without_RPBE": [1.5, 1.3, 1.1]}}, "backward": {"rev-vdW-DF2_zero_point_change_to_the_top_eV": -0.02, "rev-vdW-DF2_prefactor_over_the_top_at_300_°C_per_s": "4.0e+12", "log10_rate_constant_per_s": {"rev-vdW-DF2": [4.3, 5.8, 6.9], "r²SCAN+rVV10": [5.2, 6.5, 7.5], "optB88-vdW": [3.4, 5.0, 6.2], "RPBE": [0.7, 2.9, 4.3], "range": [4.5, 3.6, 3.2], "range_without_RPBE": [1.8, 1.5, 1.3]}}}, "in_rev-vdW-DF2": {"apart": {"CHCHC(O)CHCC*": "C to 4 Rh; C to 2 Rh (×2); C to 1 Rh (×2); O to 1 Rh", "CCHC(O)CHCC*": "C to 3 Rh (×2); C to 2 Rh; C to 1 Rh (×2)", "H*": "H to 2 Rh"}, "along_the_path": {"before": {"eV_against_the_top_on_the_structures_mesh": -0.52, "parting_C9–H10_Å": 1.1, "bonded": "C to 4 Rh; C to 2 Rh (×2); C to 1 Rh (×3); O to 1 Rh"}, "top": {"eV_against_the_top_on_the_structures_mesh": 0.0, "parting_C9–H10_Å": 1.59, "bonded": "C to 4 Rh; C to 2 Rh; C to 1 Rh (×3); O to 1 Rh; C to 3 Rh; H to 1 Rh"}, "after": {"eV_against_the_top_on_the_structures_mesh": -0.47, "parting_C9–H10_Å": 3.15, "bonded": "C to 4 Rh; C to 2 Rh; C to 1 Rh (×3); O to 1 Rh; C to 3 Rh; H to 3 Rh"}}, "at_the_top": {"bonds_to_the_slab_Å": {"C1–Rh(s)": [1.96, 2.13, 2.16, 2.27], "C2–Rh(s)": [2.08, 2.18], "C3–Rh(s)": [2.19], "C5–Rh(s)": [2.47], "O6–Rh(s)": [2.06], "C7–Rh(s)": [2.16], "C9–Rh(s)": [1.99, 2.0, 2.1], "H10–Rh(s)": [1.63]}, "own_bonds_Å": {"C1–C2": 1.38, "C2–C3": 1.42, "C3–C5": 1.48, "C5–O6": 1.3, "C5–C7": 1.46, "C7–C9": 1.43}, "bader_charge_e": -1.11, "bader_charges_e": {"C1": -0.33, "C2": -0.22, "C3": -0.04, "C5": 0.71, "O6": -1.04, "C7": -0.07, "C9": -0.29}, "work_function_eV": {"clean": 5.15, "with_it": 4.98}, "d_band_centre_of_the_bonded_atoms_when_clean_eV": -1.75, "largest_move_of_a_slab_atom_Å": 0.22, "wavenumbers_cm-1": "767i 163 205 248 262 304 317 353 378 408 416 462 481 535 552 596 668 783 811 874 1011 1129 1178 1233 1285 1336 1502 1854 3030 3031", "structure_Å": "C1 0.00 0.00 0.24; C2 1.23 0.54 0.54; C3 1.95 1.38 1.43; H4 1.40 1.96 2.18; C5 3.41 1.27 1.59; O6 4.09 2.33 1.91; C7 4.05 -0.03 1.42; H8 3.48 -0.94 1.67; C9 5.36 -0.11 0.86; H10 5.87 -1.60 1.05; Rh(s) 1.63 -0.35 -1.30; Rh(s) -0.50 1.37 -1.35; Rh(s) -1.90 -0.41 0.05; Rh(s) 0.17 -2.11 0.04; Rh(s) 1.94 2.28 -0.57; Rh(s) 4.04 0.49 -0.68; Rh(s) 4.41 3.14 0.04; Rh(s) 6.11 -1.33 -0.53; Rh(s) 6.52 1.28 0.05"}}, "run_times": ["a search for a fragment's poses with the learned potential PET-MAD (82 atoms): 868 s on 16 vCPUs (Intel Xeon).", "a search for a step's saddles with the learned potential PET-MAD (82 atoms): 720 s on 16 vCPUs (Intel Xeon).", "rev-vdW-DF2 search for a saddle and its ends in our DFT code, with the learned potential PET-MAD choosing the steps (82 atoms): 940 s on 16 vCPUs (AMD EPYC).", "rev-vdW-DF2 relaxation of a slab in our DFT code (72 atoms): 34 s on 16 vCPUs (AMD EPYC).", "rev-vdW-DF2 single point on a slab in our DFT code, with a search for lower electronic states, 3 runs (72 to 82 atoms): 25 to 528 s each on 16 vCPUs (AMD EPYC).", "r²SCAN+rVV10 single point on a slab in our DFT code, with a search for lower electronic states, 2 runs (72 to 82 atoms): 122 to 238 s each on 16 vCPUs (AMD EPYC, Intel Xeon).", "optB88-vdW single point on a slab in our DFT code, with a search for lower electronic states, 2 runs (72 to 82 atoms): 38 to 167 s each on 16 vCPUs (AMD EPYC, Intel Xeon).", "RPBE single point on a slab in our DFT code, with a search for lower electronic states, 2 runs (72 to 82 atoms): 29 to 60 s each on 16 vCPUs (AMD EPYC).", "searches for saddles and their ends with a learned potential, and not DFT (82 atoms): 21 s on one shared H100.", "rev-vdW-DF2 force constants of an adsorbate by finite differences in our DFT code, 2 runs (82 atoms): 742 to 756 s each on 16 vCPUs (AMD EPYC, Intel Xeon)."]}